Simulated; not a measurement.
{"formula": "Ba6Os2ON6", "space_group": "R-3", "property": "a calculation that gave no result", "of": {"calculation": "magnetocrystalline anisotropy", "settings": {"functional": "r2SCAN", "self-consistent": false}}, "method": {"name": "magnetocrystalline anisotropy, for the crystal as relaxed in r²SCAN", "program": "dft"}, "notes": ["The remaining notes are on the crystal's structure and ground state.", "The magnetic orders were compared without spin–orbit coupling, which is strong on Os, and can change which is lowest.", "r²SCAN can give a metal moments that are too large, or that the real one lacks, and can choose the wrong order."], "caution": "The crystal's structure or ground state is in some doubt; see the notes after the results.", "structure": {"cell": {"a": 8.087, "c": 17.32}, "sites": [["Ba", "18f", 0.0146, 0.4317, 0.7482], ["Os", "6c", 0, 0, 0.2492], ["O", "3a", 0, 0, 0], ["N", "18f", 0.0061, 0.2277, 0.2486]], "relaxed_in": "r²SCAN", "starting_structure": "a calculated one from the Materials Project"}, "ground_state": {"method": "r²SCAN", "program": "dft", "energy_above_hull_meV_per_atom": 0, "magnetic_order": "ferromagnetic", "kind_of_order_is_decided_in_this_method": false}, "notes_on_the_results": {"notes": ["The anisotropy is not settled, since the spins' response to spin–orbit coupling could not be solved.", "The remaining notes are on the crystal's structure and ground state.", "The magnetic order is undecided, since the lowest states are too close to rank with confidence.", "A distortion to a lower symmetry strains the crystal by up to 0.6% and shifts atoms by up to 0.04 Å, which is averaged out in the structure that is given."]}, "run_times": {"this_calculation": ["r²SCAN single point with force-theorem magnetic anisotropy, stopped by an error (15 atoms, 5×5×5 k-mesh, spin-polarised): 83 s on 16 vCPUs (AMD EPYC)."]}}